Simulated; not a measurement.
{"series": "surface segregation, as the face changes (dopant: C; crystal: Si; cover: none)", "what_changes": "the face", "about": "These values are gathered from the members' own records, and the series may have further members that aren't given here. A pair of members is compared in the methods that have both. The methods disagree on it if two put it in opposite orders, each by more than any stated margin, and it's otherwise too close to tell if one is within that margin. Signs are counted likewise. A percentage is null where the mean size is within the margin. Agreement between methods doesn't show that they're right.", "quantities": [{"quantity": "the segregation energy from a deep layer to the lowest site in the outermost layer of the atoms that it replaces, with any cover left in place, in eV", "methods_and_checks": ["Plane-wave PAW DFT on slabs in the DFT code, with no zero-point terms. The structures were relaxed with r²SCAN+rVV10, and any other method is a single point on those. This sort of step missed our check against measurements. Against 6 measured segregation enthalpies on Si(001) and Ge(001), r²SCAN+rVV10 was off by 0.29 eV on average (53% of their mean size), and too low in 4. On the same structures the error was 0.30 eV (53%) in HSE06-D3(BJ), 0.26 eV (47%) in rev-vdW-DF2, 0.28 eV (51%) in RPBE. Of 9 differences over 0.3 eV between those cases, r²SCAN+rVV10 had the right sign in 8, and was off by 0.39 eV (72%) on average. The references are all one laboratory's, from growth that may not have reached equilibrium, and no compound was checked. RPBE has no dispersion term, so can put a state that dispersion binds, as it does a large adsorbed molecule, far too high. The methods' agreement is therefore also counted without it. "], "members": [{"member": "(001)-2×1", "r²SCAN+rVV10": -0.85, "HSE06-D3(BJ)": -0.78, "rev-vdW-DF2": -0.69, "RPBE": -0.74}, {"member": "(111)-2×2 with adatoms", "r²SCAN+rVV10": 1.46, "HSE06-D3(BJ)": 1.46, "rev-vdW-DF2": 1.46, "RPBE": 1.35}], "agreement": {"margin": 0.03, "all methods but RPBE": {"on_each_member's_sign": {"agree": 2, "disagree": 0}, "on_each_pair's_order": {"agree": 1, "disagree": 0}}, "all methods": {"on_each_member's_sign": {"agree": 2, "disagree": 0}, "on_each_pair's_order": {"agree": 1, "disagree": 0}}, "HSE06-D3(BJ) against r²SCAN+rVV10": {"on_each_member's_sign": {"agree": 2, "disagree": 0}, "on_each_pair's_order": {"agree": 1, "disagree": 0}, "mean_difference": 0.035, "mean_absolute_difference_as_percent_of_the_mean_size": 3.0, "mean_absolute_difference_in_changes_between_members_as_percent_of_their_mean_size": 3.0}, "rev-vdW-DF2 against r²SCAN+rVV10": {"on_each_member's_sign": {"agree": 2, "disagree": 0}, "on_each_pair's_order": {"agree": 1, "disagree": 0}, "mean_difference": 0.08, "mean_absolute_difference_as_percent_of_the_mean_size": 6.9, "mean_absolute_difference_in_changes_between_members_as_percent_of_their_mean_size": 6.9}, "RPBE against r²SCAN+rVV10": {"on_each_member's_sign": {"agree": 2, "disagree": 0}, "on_each_pair's_order": {"agree": 1, "disagree": 0}, "mean_difference": 0.0, "mean_absolute_difference_as_percent_of_the_mean_size": 9.5, "mean_absolute_difference_in_changes_between_members_as_percent_of_their_mean_size": 9.5}}}, {"quantity": "the segregation energy from a deep layer to the lowest site in the second outermost layer of the atoms that it replaces, with any cover left in place, in eV", "methods_and_checks": ["Plane-wave PAW DFT on slabs in the DFT code, with no zero-point terms. The structures were relaxed with r²SCAN+rVV10, and any other method is a single point on those. This sort of step missed our check against measurements. Against 6 measured segregation enthalpies on Si(001) and Ge(001), r²SCAN+rVV10 was off by 0.29 eV on average (53% of their mean size), and too low in 4. On the same structures the error was 0.30 eV (53%) in HSE06-D3(BJ), 0.26 eV (47%) in rev-vdW-DF2, 0.28 eV (51%) in RPBE. Of 9 differences over 0.3 eV between those cases, r²SCAN+rVV10 had the right sign in 8, and was off by 0.39 eV (72%) on average. The references are all one laboratory's, from growth that may not have reached equilibrium, and no compound was checked. RPBE has no dispersion term, so can put a state that dispersion binds, as it does a large adsorbed molecule, far too high. The methods' agreement is therefore also counted without it. "], "members": [{"member": "(001)-2×1", "r²SCAN+rVV10": -0.29, "HSE06-D3(BJ)": -0.18, "rev-vdW-DF2": -0.23, "RPBE": -0.26}, {"member": "(111)-2×2 with adatoms", "r²SCAN+rVV10": -0.61, "HSE06-D3(BJ)": -0.5, "rev-vdW-DF2": -0.45, "RPBE": -0.56}], "agreement": {"margin": 0.03, "all methods but RPBE": {"on_each_member's_sign": {"agree": 2, "disagree": 0}, "on_each_pair's_order": {"agree": 1, "disagree": 0}}, "all methods": {"on_each_member's_sign": {"agree": 2, "disagree": 0}, "on_each_pair's_order": {"agree": 1, "disagree": 0}}, "HSE06-D3(BJ) against r²SCAN+rVV10": {"on_each_member's_sign": {"agree": 2, "disagree": 0}, "on_each_pair's_order": {"agree": 1, "disagree": 0}, "mean_difference": 0.11, "mean_absolute_difference_as_percent_of_the_mean_size": 24.4, "mean_absolute_difference_in_changes_between_members_as_percent_of_their_mean_size": 0.0}, "rev-vdW-DF2 against r²SCAN+rVV10": {"on_each_member's_sign": {"agree": 2, "disagree": 0}, "on_each_pair's_order": {"agree": 1, "disagree": 0}, "mean_difference": 0.11, "mean_absolute_difference_as_percent_of_the_mean_size": 24.4, "mean_absolute_difference_in_changes_between_members_as_percent_of_their_mean_size": 31.2}, "RPBE against r²SCAN+rVV10": {"on_each_member's_sign": {"agree": 2, "disagree": 0}, "on_each_pair's_order": {"agree": 1, "disagree": 0}, "mean_difference": 0.04, "mean_absolute_difference_as_percent_of_the_mean_size": 8.9, "mean_absolute_difference_in_changes_between_members_as_percent_of_their_mean_size": 6.2}}}]}